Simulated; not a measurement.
{"formula": "YGa2", "space_group": "P6/mmm", "property": "relaxed structure and ground state", "method": {"name": "PBE0", "program": "dft", "in_general": "The crystal is relaxed with density functional theory in a plane-wave PAW code, using PBE0, a hybrid functional with a quarter of exact exchange, with spin. DFT starts from a learned potential's guess (PET-MAD or PET-OMat) where that lies near the starting structure, and from the starting structure too where the guess goes far. A few collinear magnetic orders are tried wherever a moment survives, and the relaxation keeps the starting symmetry unless such an order lowers it. All this is at 0 K, for perfectly ordered crystals, without zero-point energy, spin–orbit coupling, a Hubbard U or long-range dispersion forces. Here r²SCAN relaxes each crystal first and searches its magnetic orders. PBE0 then relaxes it again on a coarser k-mesh, and its energy is corrected to the usual mesh by the change that r²SCAN shows between the two. In HSE06, where we tested it, that leaves an error of about 2 meV per atom in an insulator, and up to 20 in a metal. Where both functionals give a crystal no moments and a gap of over 0.15 eV, and r²SCAN shows that the coarser mesh displaces its structure, that is corrected in the same way."}, "notes": ["PBE0 began from r²SCAN's result, and ran on a coarser k-mesh. Its energy is corrected to the usual mesh by the change that r²SCAN shows between the two, which in a metal leaves it uncertain by 5 to 20 meV per atom."], "values": {"volume_Å3_per_atom": 20.91, "density_g_per_cm3": 6.04, "formation_energy_eV_per_atom": -0.753, "band_gap_eV": 0.0, "magnetic_order": "none"}, "structure": {"cell": {"a": 4.192, "c": 4.122}, "sites": [["Y", "1a", 0, 0, 0], ["Ga", "2d", "1/3", "2/3", 0.5]], "relaxed_in": "PBE0", "starting_structure": "a measured one from the Crystallography Open Database", "before_relaxation": {"space_group": "P6/mmm", "cell": {"a": 4.217, "c": 4.111}, "sites": [["Y", "1a", 0, 0, 0], ["Ga", "2d", "1/3", "2/3", 0.5]]}}, "measured": ["Measured at an unlisted temperature: a = 4.217 Å and c = 4.111 Å (Yatsenko et al., Journal of the Less-Common Metals 64, 185, 1979; COD 1523117). The relaxed volume is 0.9% smaller."], "notes_on_the_results": {"notes": ["Relaxed YGa₂: space group P6/mmm, 3 atoms in the primitive cell, 20.91 Å³ per atom, 6.04 g/cm³", "Neighbours: Y has 12 Ga at 3.18 Å. Ga has 3 Ga at 2.42 Å and 6 Y at 3.18 Å.", "Formation energy: −0.753 eV per atom, from hcp Y (space group P6_3/mmc, ferromagnetic in the lowest state that our search found in PBE0, unlike the real metal) and α-Ga (space group Cmce).", "Magnetism: no moments. No lower state with moments came from a search in r²SCAN.", "r²SCAN had relaxed the crystal to 20.82 Å³ per atom.", "Band gap (PBE0): none, so it is a metal."]}, "run_times": {"this_calculation": ["r²SCAN single point, 6 runs (3 atoms): from 3 s (9×9×9 k-mesh, light settings) to 8 s (16×16×16 k-mesh) on 4 vCPUs, summing to 29 s.", "r²SCAN relaxation, 2 runs (3 atoms, 5 steps): 11 s (16×16×16 k-mesh) and 12 s (9×9×9 k-mesh) on 4 vCPUs.", "PBE0 relaxation (3 atoms, 8×8×8 k-mesh, 4 steps): 86 s on 16 vCPUs (Intel Xeon).", "Together these used 26 vCPU-minutes."]}}